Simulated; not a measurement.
{"formula": "BaTm2Te4", "space_group": "Pnma", "property": "refractive index and optical absorption", "method": {"name": "r²SCAN+rVV10 by independent particles, moved to HSE06's gap, without excitons, local fields, phonons or spin–orbit coupling", "program": "our DFT code", "known_error": "We have no test with 4f electrons held in the core, and in our tests on 54 other crystals with direct gaps over 1.2 eV, it missed the refractive index measured below the gap by 3% on average."}, "notes": ["If p, d or f levels of Te form a band edge, spin–orbit coupling mixes them, which can brighten a weak or forbidden transition, though not one that parity forbids, and can shrink the spread between polarisations. The 4f electrons of Tm are held in the core, so every transition from or to them is missing, and the real crystal can absorb light below these onsets.", "The onsets share the error of HSE06's gap. In our tests on six semiconductors with 4f electrons in the core, HSE06's gap was narrower than the measured one, mostly an edge of absorption, by 0.35 eV on average and by up to 0.6.", "The remaining notes are on the crystal's structure and ground state.", "Tm is calculated as trivalent, with its 4f electrons held in the core, so their moment and levels are left out. Its PAW file is pslibrary's, regenerated with an added f projector that was set by agreement with VASP.", "Tm's empty 4f level may really lie below the conduction band, and narrow the gap.", "Without spin–orbit coupling, a narrow gap in r²SCAN+rVV10 of a compound of Sb, Te, Hg or Tl can be too wide as well as too narrow.", "With spin–orbit coupling a gap in r²SCAN+rVV10 is usually too narrow, so it needn't be nearer the real one than the gap without.", "The ground state's values with spin–orbit coupling are our DFT code's without it, plus the changes that VASP finds in r²SCAN, since our DFT code can't add it with our PAW files that hold 4f electrons in the core."], "caution": "Some of these results are doubtful; see the notes after them.", "structure": {"cell": {"a": 13.605, "b": 4.403, "c": 16.011}, "sites": [["Ba", "4c", 0.2381, 0.25, 0.1702], ["Tm", "4c", 0.0577, 0.25, 0.3903], ["Tm", "4c", 0.0815, 0.25, 0.9037], ["Te", "4c", 0.0909, 0.25, 0.5754], ["Te", "4c", 0.296, 0.25, 0.8426], ["Te", "4c", 0.3742, 0.25, 0.5286], ["Te", "4c", 0.472, 0.25, 0.2842]], "relaxed_in": "r²SCAN+rVV10", "starting_structure": "a measured one from the Crystallography Open Database"}, "values": {"refractive_index_at_long_wavelengths": 2.75, "electronic_permittivity": 7.56, "refractive_index_at_589_nm": 3.14, "refractive_index_at_589_nm_by_polarisation": {"along a": 3.07, "along b": 3.21, "along c": 3.14}, "birefringence_at_long_wavelengths": 0.06, "birefringence_at_589_nm": 0.142, "abbe_number": null, "onset_of_direct_absorption_at_1_per_μm_eV": 2.17, "onset_above_band_gap_eV": 0.83, "onset_of_direct_absorption_at_10_per_μm_eV": 2.78, "direct_absorption_at_589_nm_per_μm": 0.8, "efficiency_of_an_ideal_solar_cell_0.5_μm_thick_by_direct_absorption_percent": 13.0}, "ground_state": {"method": "r²SCAN+rVV10", "program": "our DFT code", "energy_above_hull_meV_per_atom": 0, "magnetic_order_without_4f_moments": "none"}, "notes_on_the_results": {"notes": ["Every transition is moved up by 0.31 eV, which makes the least direct gap 1.34 eV, as in HSE06. That is also its band gap.", "The transition across r²SCAN+rVV10's least direct gap, at Γ, is forbidden or nearly so: its Kane energy 2|p|²/m is under 0.01 eV. The first transition at that point whose mean Kane energy is 1 eV or more lies 0.92 eV higher.", "Direct absorption that is under 1 per μm, but can still matter in a thick piece, begins at the least direct gap of 1.34 eV.", "Some polarisation reaches 1 per μm at 2.08 eV, and at 2.22 eV all of them do, a spread of 0.13 eV. By axis, it is first reached at 2.14 eV along a, 2.22 eV along b and 2.08 eV along c.", "Up to 8 eV, the mean ε₂, smoothed by 0.1 eV, has peaks of 12 at 3.4 eV and 9.1 at 5.7 eV.", "Light of 589 nm lies above the direct gap, so the index there is the real part of a complex one, which we haven't tested and which can change fast with the wavelength. The mean index rises by 0.3954 from 656 to 486 nm, for an Abbe number of 5.4, which doesn't count, since the crystal absorbs at or near those wavelengths.", "Sunlight (AM1.5G) offers 35.0 mA/cm² above the band gap of 1.34 eV, of which a film 500 nm thick on a mirror, with no reflection at its front, absorbs 13.9. With only the radiative loss of a perfect absorber with that gap, a film's efficiency would be 13.0%.", "Spin–orbit coupling, which is left out, narrows the least direct gap by an estimated 0.23 eV, and may move the onsets by as much. The absorption at 589 nm could then be much stronger.", "The remaining notes are on the crystal's structure and ground state.", "The ground state's band edges weren't searched for again with spin–orbit coupling, so its gap with that may be too wide."]}, "run_times": {"this_property": ["Our DFT code, HSE06 single point with band energies (28 atoms, 6 k-points, bands at 4 k-points): 5.6 min on 32 vCPUs (AMD EPYC).", "Our DFT code, r²SCAN+rVV10 single point with independent-particle optics (28 atoms, 20 k-points, 10-point k-mesh for the optics, 415 bands, k·p interpolation between the k-points): 96 s on 16 vCPUs (AMD EPYC).", "Our DFT code, r²SCAN+rVV10 single point with independent-particle optics (28 atoms, 20 k-points, 1 k-point for the optics, 106 empty bands): 69 s on 16 vCPUs (AMD EPYC).", "Together these used 3.7 vCPU-hours."]}}